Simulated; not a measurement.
{"material": "amorphous SiO₂/largely crystalline HfO₂ with an oxide layer of Sr, at 10.9×10¹⁴ cations/cm²", "family": "thinner and thicker dipole layers between amorphous silica and largely crystalline hafnia", "design": {"dopant": "Sr", "codopant": null, "share": 50, "cations": 12}, "added_cations_1e14_per_cm2": {"Sr": 10.88}, "method": "Learned potentials made this structure. NEP89 quenched the two films, and PET-MAD relaxed them, and then, with every mass set to 25 u, melted the middle of the stack at 5000 K, held it at 3200 K for 4.5 ps, cooled it to 1400 K in 9 ps and then to 100 K, and relaxed it. r²SCAN at 500 eV (PAW, Γ point, dipole correction) then relaxed it for up to 12 steps, towards 0.12 eV/Å. Atoms tagged 0 stayed where the potentials put them, and those tagged 2 moved as one body. The undoped stacks' and crystalline oxides' values were calculated beforehand in the DFT code, with the same PAW files. A threshold shift is the vacuum step of a blank, which is the same stack with a layer of HfO₂, less this stack's. The blank's layer has as many cations as this one. What HSE06 adds to the blank is taken from a blank with eight. No cell was tested for whether bonds still join the silica to the hafnia.", "check_against_measurements": "At this dose the method failed its check. With La, Al and Y, mean shifts from the blank were 0.37 V off, where predicting no shift gives 0.29, though the three came out in the measured order. From the stack with no layer, which wasn't the check's zero, they were 0.20 V off. The measured values were interpolated or scaled from other doses, and the other elements and quantities are unchecked at this one. Measured with Sr alone, in other stacks: the most negative of five caps of unknown dose (Kirsch et al., Applied Physics Letters, 2008), whose shifts were 0.25 to 0.6 V in size (Sivasubramani et al., VLSI Symposium 2007).", "limits": "There is no silicon channel, gate metal or fixed charge, and the layer was put at the interface by hand. The potentials have no explicit long-range electrostatics. PET-MAD's energies favour large dipoles more than r²SCAN's do, so it probably exaggerates differences between layers. The slab's free faces can set its gap. The melt's height is fixed by an assumed volume for each oxide, which the added thickness mostly repeats.", "note": "This is one small glass. Its step scatters from glass to glass by 0.6 to 1.2 V, depending on the layer, so only the mean of many is a prediction. A state's shares are as the DFT code divides it among the atoms, and another division would give other shares.", "zero_of_the_shifts": "The blank only adds HfO₂ to HfO₂, which should shift nothing, yet its vacuum step lies 0.41 ± 0.05 V from that of the stack with no layer, for an unknown cause. So the zero of these shifts is unsure by about that much, and those from the blank were mostly more negative than the measured ones.", "threshold_shift_of_all_cells_V": {"mean": -1.608, "standard_error": 0.092, "cells": 128, "mean_from_the_stack_with_no_layer": -1.198}, "r2SCAN": {"vacuum_step_hafnia_less_silica_eV": 0.867, "slab_gap_eV": 3.164, "highest_filled_state_shares": {"O": 0.96, "Si": 0.0, "Hf": 0.04, "Sr": 0.0}, "lowest_empty_state_shares": {"O": 0.64, "Si": 0.34, "Hf": 0.0, "Sr": 0.02}, "threshold_shift_V": -2.712, "largest_force_left_eV_per_angstrom": 0.101, "dopants": {"Sr": {"effective_coordination_number": 5.22, "oxygen_bond_angstrom": 2.517, "share_of_its_oxygens_on_Si": 0.34, "share_of_its_oxygens_on_Hf": 0.63}}, "Si_O_Si_bridges": 44, "oxygens_on_one_Si": 8, "O_O_bonds": 0}, "structure_from_the_learned_potentials": {"cell_angstrom": [10.5, 10.5, 30.0], "elements": "O O Si O O O O Si Si O O Si O O O Si O O Si Si Si O O Si O O O Si O O Si Si O O O O O Si Si O O O Si Si O O Si O O Si O O O O O O O O O Si O Si Si O O O O Si Si O O Si O Hf O Hf O Hf Hf O O Hf Hf O O O O Hf O O O O O O O Hf O Hf O Hf O Hf O O Hf O O Hf O O O Hf O Hf O O O O O Hf O O O Hf O O O O Hf Hf O Hf Hf Hf O O O Hf O O O O O Hf O O O Sr Sr O O Sr Sr O O O O Sr Sr Sr Sr Sr Sr Sr O Sr O O", "tags": "011101000101001110010010000011001100010010101110111010100001101011110111112211121121222211222112111112122111222222221111121112121221121222211222111111111111111111111111", "positions_angstrom": [[2.293, 9.936, 7.018], [9.199, 0.86, 11.81], [4.782, 7.647, 11.838], [2.576, 5.499, 10.5], [10.026, 10.475, 7.223], [7.562, 0.225, 9.966], [7.614, 9.796, 5.914], [3.198, 8.731, 6.423], [0.568, 2.601, 8.491], [3.722, 3.348, 14.06], [9.346, 1.275, 5.126], [0.545, 8.341, 10.274], [1.461, 1.271, 8.498], [9.196, 4.045, 5.257], [5.69, 2.549, 11.729], [6.235, 6.266, 9.668], [7.576, 9.186, 12.087], [6.15, 9.936, 8.07], [1.002, 10.329, 7.917], [6.684, 3.833, 11.665], [3.392, 6.002, 7.3], [3.493, 7.612, 7.576], [7.571, 6.997, 10.353], [0.441, 7.893, 5.623], [5.853, 1.203, 6.108], [0.282, 7.858, 7.265], [1.754, 5.787, 7.366], [6.083, 5.442, 6.565], [4.402, 9.091, 12.288], [4.872, 0.564, 10.239], [0.398, 6.431, 8.075], [9.341, 2.633, 6.047], [6.175, 4.83, 10.442], [3.607, 2.973, 10.206], [2.081, 8.043, 5.351], [0.166, 2.857, 6.949], [4.703, 9.292, 5.942], [2.918, 4.239, 9.534], [6.062, 10.117, 6.453], [10.09, 9.16, 5.042], [1.558, 7.847, 11.461], [6.029, 2.026, 8.569], [2.212, 6.308, 11.863], [9.2, 10.286, 5.818], [0.027, 3.103, 12.141], [1.412, 3.85, 9.052], [3.594, 1.743, 13.917], [9.614, 5.577, 7.479], [4.921, 0.952, 14.405], [4.357, 1.848, 11.108], [9.893, 2.356, 9.598], [6.267, 6.156, 8.008], [1.224, 5.604, 12.854], [4.55, 5.86, 6.098], [1.161, 9.361, 9.234], [10.116, 6.56, 5.111], [7.469, 5.895, 5.792], [5.995, 3.833, 6.569], [8.076, 2.392, 7.026], [6.143, 0.546, 9.247], [3.662, 6.629, 12.522], [9.087, 5.544, 5.903], [9.503, 2.349, 11.207], [3.85, 4.76, 8.269], [9.66, 9.016, 10.728], [8.804, 6.873, 12.699], [5.019, 7.208, 10.261], [8.493, 10.099, 11.112], [6.465, 2.39, 7.051], [6.869, 4.44, 13.13], [0.222, 6.833, 9.617], [7.605, 7.54, 11.936], [1.399, 0.652, 19.441], [8.279, 3.597, 20.37], [4.687, 0.518, 22.949], [8.179, 1.779, 24.528], [9.47, 3.809, 15.729], [1.075, 9.444, 20.248], [1.539, 5.954, 20.857], [6.425, 2.93, 24.956], [6.478, 4.28, 21.292], [6.469, 10.2, 18.095], [9.925, 4.365, 23.425], [2.906, 4.4, 21.385], [4.686, 5.767, 22.943], [9.932, 0.489, 24.902], [1.175, 0.523, 22.944], [4.681, 7.027, 24.525], [10.007, 0.44, 16.722], [9.481, 3.428, 18.697], [9.934, 8.18, 24.955], [8.182, 8.495, 23.141], [4.684, 8.494, 23.136], [6.478, 9.566, 21.263], [7.398, 2.014, 16.991], [4.68, 1.779, 24.528], [8.294, 9.982, 19.012], [4.782, 8.424, 20.72], [6.988, 4.522, 18.713], [3.008, 4.225, 17.679], [6.997, 1.809, 19.772], [1.176, 1.78, 24.526], [9.802, 9.693, 21.28], [1.176, 3.247, 23.135], [1.178, 7.03, 24.521], [4.231, 3.431, 19.362], [4.806, 3.646, 16.713], [6.452, 6.391, 18.136], [6.435, 0.489, 24.899], [4.679, 3.241, 23.133], [2.928, 5.738, 24.887], [9.932, 9.617, 23.428], [8.174, 5.773, 22.944], [2.927, 4.36, 23.422], [8.176, 3.246, 23.137], [1.17, 5.77, 22.941], [4.975, 0.955, 17.815], [2.959, 9.381, 21.142], [6.006, 6.814, 20.414], [9.398, 9.016, 17.31], [0.798, 8.843, 18.235], [2.929, 8.177, 24.953], [3.361, 6.863, 20.687], [4.696, 5.121, 20.537], [0.387, 7.421, 20.376], [6.43, 5.738, 24.901], [1.592, 2.928, 17.15], [6.429, 8.179, 24.958], [5.779, 2.764, 18.261], [6.434, 9.613, 23.43], [8.187, 0.522, 22.946], [9.354, 2.343, 17.057], [8.159, 0.427, 20.815], [6.428, 4.364, 23.427], [8.302, 7.218, 18.402], [9.926, 2.931, 24.955], [2.929, 0.488, 24.895], [8.18, 7.027, 24.529], [2.928, 2.929, 24.953], [3.631, 8.426, 15.343], [9.885, 4.676, 21.182], [1.181, 8.497, 23.131], [9.925, 5.739, 24.897], [2.932, 9.613, 23.428], [8.137, 3.281, 11.131], [6.163, 7.189, 12.649], [1.66, 5.039, 19.095], [10.282, 5.67, 17.706], [8.471, 7.309, 20.906], [5.198, 8.741, 18.733], [7.307, 9.436, 16.54], [8.366, 5.982, 14.885], [5.737, 9.218, 14.593], [2.438, 5.55, 16.336], [6.343, 6.35, 16.171], [3.38, 1.358, 12.284], [9.793, 7.578, 16.072], [1.184, 3.573, 14.45], [4.342, 5.662, 14.831], [6.301, 2.78, 14.895], [2.996, 7.641, 17.46], [2.098, 0.629, 17.13], [2.394, 9.379, 13.591], [9.809, 5.24, 11.341], [2.242, 1.151, 14.599], [1.153, 2.667, 20.501], [4.459, 5.847, 18.498], [9.315, 2.001, 20.971]]}, "structure_after_r2SCAN": {"cell_angstrom": [10.5, 10.5, 30.0], "elements": "O O Si O O O O Si Si O O Si O O O Si O O Si Si Si O O Si O O O Si O O Si Si O O O O O Si Si O O O Si Si O O Si O O Si O O O O O O O O O Si O Si Si O O O O Si Si O O Si O Hf O Hf O Hf Hf O O Hf Hf O O O O Hf O O O O O O O Hf O Hf O Hf O Hf O O Hf O O Hf O O O Hf O Hf O O O O O Hf O O O Hf O O O O Hf Hf O Hf Hf Hf O O O Hf O O O O O Hf O O O Sr Sr O O Sr Sr O O O O Sr Sr Sr Sr Sr Sr Sr O Sr O O", "tags": "011101000101001110010010000011001100010010101110111010100001101011110111112211121121222211222112111112122111222222221111121112121221121222211222111111111111111111111111", "positions_angstrom": [[2.293, 9.936, 7.018], [9.237, 0.848, 11.753], [4.736, 7.672, 11.779], [2.565, 5.534, 10.44], [10.026, 10.475, 7.223], [7.556, 0.254, 9.944], [7.614, 9.796, 5.914], [3.198, 8.731, 6.423], [0.568, 2.601, 8.491], [3.673, 3.372, 13.895], [9.346, 1.275, 5.126], [0.512, 8.342, 10.249], [1.461, 1.271, 8.498], [9.196, 4.045, 5.257], [5.656, 2.533, 11.696], [6.216, 6.26, 9.659], [7.535, 9.22, 12.037], [6.15, 9.936, 8.07], [1.002, 10.329, 7.917], [6.661, 3.81, 11.592], [3.392, 6.002, 7.3], [3.493, 7.612, 7.576], [7.542, 6.995, 10.342], [0.441, 7.893, 5.623], [5.853, 1.203, 6.108], [0.282, 7.858, 7.265], [1.754, 5.787, 7.366], [6.083, 5.442, 6.565], [4.346, 9.12, 12.178], [4.84, 0.556, 10.196], [0.398, 6.431, 8.075], [9.341, 2.633, 6.047], [6.156, 4.796, 10.362], [3.608, 2.976, 10.151], [2.081, 8.043, 5.351], [0.166, 2.857, 6.949], [4.703, 9.292, 5.942], [2.905, 4.247, 9.523], [6.062, 10.117, 6.453], [10.09, 9.16, 5.042], [1.545, 7.875, 11.411], [6.029, 2.026, 8.569], [2.181, 6.335, 11.804], [9.2, 10.286, 5.818], [-0.0, 3.13, 12.07], [1.404, 3.856, 9.033], [3.475, 1.773, 13.799], [9.614, 5.577, 7.479], [4.769, 0.932, 14.284], [4.32, 1.837, 11.066], [9.869, 2.342, 9.547], [6.267, 6.156, 8.008], [1.166, 5.636, 12.757], [4.55, 5.86, 6.098], [1.153, 9.352, 9.213], [10.116, 6.56, 5.111], [7.469, 5.895, 5.792], [5.995, 3.833, 6.569], [8.076, 2.392, 7.026], [6.131, 0.55, 9.245], [3.629, 6.644, 12.453], [9.087, 5.544, 5.903], [9.491, 2.347, 11.157], [3.85, 4.76, 8.269], [9.62, 9.01, 10.662], [8.772, 6.958, 12.686], [4.993, 7.198, 10.213], [8.485, 10.107, 11.079], [6.465, 2.39, 7.051], [6.88, 4.476, 13.019], [0.188, 6.827, 9.608], [7.559, 7.575, 11.914], [1.278, 0.85, 19.269], [8.228, 3.822, 20.175], [4.624, 0.734, 22.728], [8.116, 1.996, 24.307], [9.506, 4.083, 15.59], [1.008, 9.627, 20.042], [1.471, 6.152, 20.649], [6.362, 3.147, 24.736], [6.403, 4.461, 21.073], [6.411, 10.415, 18.0], [9.862, 4.581, 23.205], [2.832, 4.598, 21.163], [4.623, 5.984, 22.723], [9.869, 0.705, 24.681], [1.113, 0.739, 22.724], [4.618, 7.243, 24.304], [9.93, 0.669, 16.533], [9.42, 3.664, 18.51], [9.872, 8.396, 24.734], [8.119, 8.712, 22.921], [4.621, 8.71, 22.916], [6.416, 9.773, 21.02], [7.381, 2.344, 16.767], [4.617, 1.996, 24.307], [8.293, 10.174, 18.829], [4.709, 8.621, 20.534], [6.924, 4.776, 18.522], [2.929, 4.359, 17.521], [6.938, 1.955, 19.511], [1.114, 1.996, 24.306], [9.745, 9.883, 21.073], [1.113, 3.463, 22.915], [1.115, 7.247, 24.301], [4.178, 3.611, 19.157], [4.745, 3.857, 16.508], [6.346, 6.664, 17.992], [6.373, 0.705, 24.679], [4.616, 3.458, 22.912], [2.866, 5.954, 24.666], [9.869, 9.833, 23.208], [8.112, 5.989, 22.724], [2.865, 4.577, 23.202], [8.114, 3.462, 22.917], [1.108, 5.987, 22.721], [4.965, 1.182, 17.589], [2.902, 9.585, 20.903], [5.932, 7.008, 20.216], [9.324, 9.264, 17.114], [0.753, 9.07, 18.014], [2.866, 8.394, 24.732], [3.286, 7.06, 20.469], [4.625, 5.302, 20.34], [0.324, 7.601, 20.097], [6.367, 5.954, 24.68], [1.534, 3.051, 16.983], [6.366, 8.395, 24.738], [5.758, 3.003, 18.061], [6.372, 9.829, 23.21], [8.124, 0.738, 22.726], [9.333, 2.59, 16.868], [8.12, 0.632, 20.613], [6.365, 4.58, 23.207], [8.218, 7.439, 18.207], [9.864, 3.148, 24.734], [2.866, 0.704, 24.675], [8.118, 7.244, 24.308], [2.865, 3.145, 24.732], [3.541, 8.422, 15.19], [9.822, 4.906, 20.954], [1.118, 8.713, 22.91], [9.863, 5.955, 24.676], [2.869, 9.829, 23.207], [8.094, 3.219, 11.055], [6.112, 7.223, 12.601], [1.601, 5.228, 18.886], [10.205, 5.925, 17.593], [8.406, 7.53, 20.705], [5.158, 8.897, 18.525], [7.252, 9.725, 16.411], [8.273, 6.128, 14.875], [5.674, 9.222, 14.598], [2.338, 5.646, 16.144], [6.224, 6.724, 16.016], [3.275, 1.353, 12.173], [9.705, 7.816, 15.884], [1.186, 3.719, 14.42], [4.299, 5.795, 14.78], [6.135, 2.787, 14.731], [2.875, 7.746, 17.333], [2.008, 0.75, 16.982], [2.336, 9.446, 13.496], [9.703, 5.256, 11.391], [2.113, 1.23, 14.479], [1.088, 2.849, 20.342], [4.373, 6.02, 18.297], [9.246, 2.222, 20.767]]}, "run_times": ["melt and quench of 2 cells with the learned potential PET-MAD, 64 runs (168 atoms): 3,206 to 5,577 s each on 4 vCPUs (AMD EPYC, Intel Xeon).", "r²SCAN relaxation, 128 runs (168 atoms): 98 to 1,326 s each on 16 vCPUs (AMD EPYC, Intel Xeon).", "HSE06 single point, 4 runs (168 atoms): 426 to 1,154 s each on 16 vCPUs (AMD EPYC, Intel Xeon)."]}